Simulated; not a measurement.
{"formula": "La3PI3", "space_group": "I4_132", "property": "Bader charges", "method": {"name": "r²SCAN+rVV10, with Bader's analysis of the density", "program": "our DFT code", "known_error": "In our tests on over 100 crystals, our DFT code's and VASP's mean charges of an element differed by 0.01 e in the median, and by about 0.3 e at most, in perchlorates, where our DFT code's match a calculation with all the electrons."}, "notes": ["A Bader charge is not an oxidation state: in a salt it's usually smaller, and in an alloy it also counts how the atoms share the space.", "Our own script averages the atoms' charges, and gives any maximum of the density on a bond between two like atoms of a non-metal or metalloid to those atoms.", "Electrons between the atoms, as in an electride, count as an atom's unless the density has a maximum there.", "The values leave out spin–orbit coupling."], "structure": {"cell": {"a": 12.458}, "sites": [["La", "24g", 0.125, 0.1078, 0.3578], ["P", "8a", 0.125, 0.125, 0.125], ["I", "24h", 0.125, 0.3863, 0.8637]], "relaxed_in": "r²SCAN+rVV10", "starting_structure": "a measured one from the Crystallography Open Database"}, "values": {"mean_charges_e": {"La": 1.46, "P": -2.07, "I": -0.77}, "mean_basin_volumes_Å3": {"La": 24.8, "P": 32.6, "I": 44.8}}, "ground_state": {"method": "r²SCAN+rVV10", "program": "our DFT code", "energy_above_hull_meV_per_atom": 0, "magnetic_order": "none"}, "run_times": {"this_property": ["Our DFT code, r²SCAN+rVV10 single point with Bader charges (28 atoms, 5×5×5 k-mesh): 46 s on 16 vCPUs (AMD EPYC)."]}}